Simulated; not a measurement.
{"property": "hyperfine couplings of a paramagnetic defect, as ESR and ENDOR would see them", "host": "rutile GeO₂", "formula": "GeO2", "defect": "a vacancy of O next to a vacancy of O", "symbol": "v_O–v_O", "charge": 1, "spin_S": "1/2", "method": "Every coupling is calculated by DFT, and not measured, in the plane-wave PAW program VASP 6.6.1 (a patched build), with the tensors as in Szász, Hornos, Marsman and Gali (Phys. Rev. B 88, 075202). Each is under its method's name: the screened hybrid HSE06; DD-PBE0, an unscreened hybrid with a share of 1/ε∞ = 0.249 of exact exchange (with ε∞ from r²SCAN in our DFT code); the meta-GGA r²SCAN; or the GGA PBEsol. With less exact exchange a trapped carrier tends to spread further. The cell has 144 sites, on r²SCAN's lattice from our DFT code, with one mean-value k-point, a cutoff of 400 eV and the PAW files Ge_d_GW and O. The starting structure and the spin came from an earlier search over sites, shapes and spins, in r²SCAN and HSE06 in our DFT code. HSE06 relaxed it at that spin, aiming at forces under 0.05 eV/Å. Each method was then made self-consistent at that one structure and spin, from HSE06's orbitals. To show the one k-point's error, which is probably smaller in the hybrids, PBEsol was also run on a 2×2×2 Monkhorst–Pack mesh. The contact term includes VASP's perturbative term for the core's polarisation at O, which VASP finds with a GGA's potential in every method. It leaves out the frozen core's polarisation at Ge. The calculation is scalar-relativistic, with no spin–orbit coupling, and so has no g shift and no orbital term. It has no vibrations either. Nuclear spins, moments and abundances are from EasySpin's table, after Stone (IAEA INDC(NDS)-0658 and 0650).", "lab_check": "For nuclei other than transition-metal guests' own, the method passed its check against 73 measured couplings of 45 centres: HSE06's median error in a coupling's size was 7%, with 65 within 30%. DD-PBE0's was 7%, r²SCAN's 10% and PBEsol's 19%. HSE06's median error in 16 measured quadrupole couplings' sizes was 8%, and 58 of 71 centres had the point group of their source's model. Signs weren't checked, and many of the measured values were read from abstracts or from others' tables. Another 8 measured centres have no finished calculation.", "known_error": "In tests in HSE06 on a few centres, the largest coupling of the atom with the most spin changed by up to 7% in a cell twice as large (5 centres, in SiC, AlN, Si₃N₄ and HfO₂), by up to 3% with a higher cutoff and finer grids (9 centres), and by under 1% when relaxed further (10). In the first two of those tests, weaker couplings changed by up to 11% and 6%. All of those were at the Γ point. For five more centres in smaller cells of InGaZnO₄, In₂O₃ and ZnO, three of them at a mean-value point, the higher cutoff and finer grids changed none by over 4%. In narrower gaps the spin reaches further, and the errors are larger: for Se⁺ in Si, in PBEsol, 512 sites on a mesh changed the nearest Si's coupling by about 20%, and a weaker one by over a factor of two. Each PAW file was tested on a few small radicals or free ions, against all-electron X2C in PySCF in the same functional, with the coupling's operator by our own code. Each isotope below has VASP's error in a for the worst test with s-like spin, and for the worst with pure p or d spin, whose a comes from polarisation alone, where there was such a test. Those errors are percentages of the all-electron HSE06 value, and a positive one lies on the side away from zero. With p or d spin, much of r²SCAN's and PBEsol's difference from HSE06 in a is this error in the core's treatment, so b and the atoms' spins compare the functionals more fairly. The field gradients weren't tested in that way. Quadrupole couplings of B, Zn, Ga, Ge and In may be somewhat off. Searching 61 defects again, with three times the random moves, found a lower state at 7 of their 183 stable charges (4%).", "definitions": "Couplings are for H = S·A·I, with the state's whole spin S, and include the sign of the isotope's magnetic moment. The isotropic part a is the contact term. The axial part b is half of the dipolar principal value of largest size, so an axial tensor has a + 2b along its axis and a − b across it. At g = 2, 28.0 MHz splits a line by 1 mT. Vzz is the electric field gradient's principal value of largest size, and η is |Vxx − Vyy|/|Vzz|. In the methods other than HSE06, b and Vzz are from the principal values whose axes lie nearest to HSE06's. An atom's spin is the net spin, in electrons, of all the space that is nearer to it than to any other atom, so a vacancy's is shared among its neighbours. The parts by angular momentum are those within its PAW sphere, which misses much of a diffuse orbital and can take in some of a neighbour's. Places are in Å from the defect's middle. They and the axes are in the Cartesian frame of the primitive cell below. A small v is a vacancy.", "structure_in_HSE06": {"in_words": "A 3-fold site of O is empty. A 3-fold site of O is empty. The two empty sites are 2.42 Å apart.", "atoms_as_element_x_y_z_spin": ["Ge 0.12 -0.12 1.42 0.27", "Ge -0.12 0.12 -1.42 0.27", "Ge 2.34 -2.34 0.01 0.02", "Ge -2.34 2.34 -0.01 0.02", "O 1.31 -2.99 -1.38 0.00", "O -2.99 1.31 1.38 0.00", "O -1.31 2.99 1.38 0.00", "O 2.99 -1.31 -1.38 0.00", "O 1.33 -3.01 1.41 0.02", "O -3.01 1.33 -1.41 0.02", "O 3.01 -1.33 1.41 0.02", "O -1.33 3.01 -1.41 0.02"]}, "spin_on_all_atoms_by_element": {"HSE06": {"Ge": 0.6, "O": 0.4}, "DD-PBE0": {"Ge": 0.6, "O": 0.4}, "r²SCAN": {"Ge": 0.59, "O": 0.41}, "PBEsol": {"Ge": 0.56, "O": 0.43}, "PBEsol on the mesh": {"Ge": 0.57, "O": 0.43}}, "isotopes": {"⁷³Ge": {"I": "9/2", "γ/2π_MHz/T": -1.49, "Q_barn": -0.19, "natural_abundance_percent": 7.73, "tests_on_radicals": {"with s-like spin": {"all_electron_a_in_HSE06_MHz": -209, "VASP's_error_percent": {"HSE06": -3, "r²SCAN": -4, "PBEsol": 0}}, "with pure p spin": {"all_electron_a_in_HSE06_MHz": -60.2, "VASP's_error_percent": {"HSE06": -12, "r²SCAN": -18, "PBEsol": 1}}, "VASP's_error_in_b_in_HSE06_percent": -1}}, "¹⁷O": {"I": "5/2", "γ/2π_MHz/T": -5.774, "Q_barn": -0.0256, "natural_abundance_percent": 0.038, "tests_on_radicals": {"with s-like spin": {"all_electron_a_in_HSE06_MHz": -275, "VASP's_error_percent": {"HSE06": 3, "r²SCAN": 15, "PBEsol": 6}}, "with pure p spin": {"all_electron_a_in_HSE06_MHz": -58.8, "VASP's_error_percent": {"HSE06": 5, "r²SCAN": 69, "PBEsol": 19}}, "VASP's_error_in_b_in_HSE06_percent": 2}}}, "about_the_shells": "No symmetry was imposed on the runs. The approximate point group has those of the crystal's operations that keep the nearby atoms within 0.07 Å (0.2 Å in a flexible network, if its bonds match), and the main spins and their couplings within 15%, in HSE06 or on a mesh if one was run. Spins and tensors are averaged over it, since the supercell and its k-point often have less symmetry than the defect. Where they split like nuclei by more than that, the group found is too low. A shell is the nuclei of one element that lie about as far from the defect's middle and whose principal values match within about 5% of the largest, by symmetry or by chance. Its values are their mean, and its place, neighbours and axis are those of one of them. Only the defect's own atoms, those with the most spin and the most strongly coupled are given, and none that lies nearly as close to the defect's image in the next cell. The values are for one frozen structure, whose spin can be gathered on fewer atoms than ESR finds. A real centre that hops or tunnels between like distortions shows their average, and one on another of the host's sites may differ.", "approximate_point_group": "C2h", "shells": [{"nucleus": "⁷³Ge", "count": 2, "role": "the one with the most spin in HSE06", "place_Å": "0.12 -0.12 1.42", "neighbours": "4 O at 1.86 to 1.97 Å", "spin_on_each_atom": {"HSE06": 0.266, "DD-PBE0": 0.266, "r²SCAN": 0.258, "PBEsol": 0.236, "PBEsol on the mesh": 0.237}, "spin_in_its_sphere_in_HSE06": {"s": 0.16, "p": 0.054, "d": 0.005}, "isotropic_a_MHz": {"HSE06": -584, "DD-PBE0": -587, "r²SCAN": -551, "PBEsol": -519, "PBEsol on the mesh": -531}, "axial_b_MHz": {"HSE06": -7.57, "DD-PBE0": -7.55, "r²SCAN": -7.54, "PBEsol": -5.63, "PBEsol on the mesh": -5.5}, "principal_values_in_HSE06_MHz": [-599, -578, -576], "axis_of_b_in_HSE06": "-0.44 0.44 0.78", "quadrupole_coupling_eQVzz/h_MHz": {"HSE06": 57.7, "DD-PBE0": 57.7, "r²SCAN": 54.7, "PBEsol": 49.7, "PBEsol on the mesh": 49.9}, "η_in_HSE06": 0.5}, {"nucleus": "¹⁷O", "count": 4, "place_Å": "-1.38 -1.39 -1.42", "from_the_nearest_atom_with_the_most_spin_Å": 1.97, "neighbours": "3 Ge at 1.86 to 1.97 Å", "spin_on_each_atom": {"HSE06": 0.045, "DD-PBE0": 0.045, "r²SCAN": 0.045, "PBEsol": 0.046, "PBEsol on the mesh": 0.046}, "spin_in_its_sphere_in_HSE06": {"s": 0.006, "p": 0.034}, "isotropic_a_MHz": {"HSE06": -51.8, "DD-PBE0": -52.1, "r²SCAN": -51.4, "PBEsol": -48.6, "PBEsol on the mesh": -50.8}, "core's_part_of_a_in_HSE06_MHz": 4.93, "axial_b_MHz": {"HSE06": -7.18, "DD-PBE0": -7.23, "r²SCAN": -7.26, "PBEsol": -6.93, "PBEsol on the mesh": -6.92}, "principal_values_in_HSE06_MHz": [-66.2, -45.0, -44.3], "axis_of_b_in_HSE06": "0.39 0.92 0.08", "quadrupole_coupling_eQVzz/h_MHz": {"HSE06": 7.34, "DD-PBE0": 7.33, "r²SCAN": 7.19, "PBEsol": 7.13, "PBEsol on the mesh": 7.1}, "η_in_HSE06": 0.09}, {"nucleus": "¹⁷O", "count": 2, "place_Å": "-0.89 0.89 -2.93", "from_the_nearest_atom_with_the_most_spin_Å": 1.86, "neighbours": "3 Ge at 1.86 to 1.87 Å", "spin_on_each_atom": {"HSE06": 0.045, "DD-PBE0": 0.045, "r²SCAN": 0.044, "PBEsol": 0.041, "PBEsol on the mesh": 0.041}, "spin_in_its_sphere_in_HSE06": {"s": 0.005, "p": 0.033}, "isotropic_a_MHz": {"HSE06": -45.7, "DD-PBE0": -45.8, "r²SCAN": -45.6, "PBEsol": -40.6, "PBEsol on the mesh": -41.4}, "core's_part_of_a_in_HSE06_MHz": 5.12, "axial_b_MHz": {"HSE06": -7.22, "DD-PBE0": -7.29, "r²SCAN": -7.07, "PBEsol": -6.23, "PBEsol on the mesh": -6.18}, "principal_values_in_HSE06_MHz": [-60.2, -38.6, -38.4], "axis_of_b_in_HSE06": "0.25 -0.25 0.93", "quadrupole_coupling_eQVzz/h_MHz": {"HSE06": 7.79, "DD-PBE0": 7.78, "r²SCAN": 7.62, "PBEsol": 7.61, "PBEsol on the mesh": 7.6}, "η_in_HSE06": 0.08}, {"nucleus": "¹⁷O", "count": 4, "place_Å": "1.33 -3.01 1.41", "from_the_nearest_atom_with_the_most_spin_Å": 3.14, "neighbours": "3 Ge at 1.85 to 1.95 Å", "spin_on_each_atom": {"HSE06": 0.016, "DD-PBE0": 0.016, "r²SCAN": 0.017, "PBEsol": 0.016, "PBEsol on the mesh": 0.015}, "spin_in_its_sphere_in_HSE06": {"s": 0.001, "p": 0.008}, "isotropic_a_MHz": {"HSE06": -10.5, "DD-PBE0": -10.4, "r²SCAN": -12.7, "PBEsol": -12.7, "PBEsol on the mesh": -11.0}, "core's_part_of_a_in_HSE06_MHz": 1.21, "axial_b_MHz": {"HSE06": -1.91, "DD-PBE0": -1.92, "r²SCAN": -2.19, "PBEsol": -1.83, "PBEsol on the mesh": -1.74}, "principal_values_in_HSE06_MHz": [-14.3, -8.66, -8.52], "axis_of_b_in_HSE06": "-0.21 0.87 -0.43", "quadrupole_coupling_eQVzz/h_MHz": {"HSE06": 7.34, "DD-PBE0": 7.33, "r²SCAN": 7.16, "PBEsol": 7.08, "PBEsol on the mesh": 7.1}, "η_in_HSE06": 0.24}, {"nucleus": "¹⁷O", "count": 4, "place_Å": "-3.08 -3.08 -1.44", "from_the_nearest_atom_with_the_most_spin_Å": 4.36, "neighbours": "3 Ge at 1.87 to 1.88 Å", "spin_on_each_atom": {"HSE06": 0.004, "DD-PBE0": 0.004, "r²SCAN": 0.004, "PBEsol": 0.005, "PBEsol on the mesh": 0.006}, "spin_in_its_sphere_in_HSE06": {"s": 0.001, "p": 0.003}, "isotropic_a_MHz": {"HSE06": -5.03, "DD-PBE0": -5.05, "r²SCAN": -5.59, "PBEsol": -6.37, "PBEsol on the mesh": -7.67}, "core's_part_of_a_in_HSE06_MHz": 0.46, "axial_b_MHz": {"HSE06": -0.75, "DD-PBE0": -0.75, "r²SCAN": -0.79, "PBEsol": -0.88, "PBEsol on the mesh": -0.87}, "principal_values_in_HSE06_MHz": [-6.53, -4.31, -4.27], "axis_of_b_in_HSE06": "0.73 0.65 -0.22", "quadrupole_coupling_eQVzz/h_MHz": {"HSE06": 7.92, "DD-PBE0": 7.91, "r²SCAN": 7.74, "PBEsol": 7.71, "PBEsol on the mesh": 7.71}, "η_in_HSE06": 0.07}, {"nucleus": "¹⁷O", "count": 2, "place_Å": "-0.81 0.81 2.83", "from_the_nearest_atom_with_the_most_spin_Å": 1.93, "neighbours": "3 Ge at 1.88 to 1.93 Å", "spin_on_each_atom": {"HSE06": 0.002, "DD-PBE0": 0.002, "r²SCAN": 0.001, "PBEsol": 0.005, "PBEsol on the mesh": 0.005}, "spin_in_its_sphere_in_HSE06": {"p": 0.002}, "isotropic_a_MHz": {"PBEsol": -5.63, "PBEsol on the mesh": -7.7}, "core's_part_of_a_in_HSE06_MHz": 0.19, "axial_b_MHz": {"HSE06": -0.72, "DD-PBE0": -0.74, "r²SCAN": -0.58, "PBEsol": -0.94, "PBEsol on the mesh": -0.88}, "principal_values_in_HSE06_MHz": [-4.81, -2.73, -2.58], "axis_of_b_in_HSE06": "-0.55 0.55 0.62", "quadrupole_coupling_eQVzz/h_MHz": {"HSE06": 8.42, "DD-PBE0": 8.4, "r²SCAN": 8.25, "PBEsol": 8.16, "PBEsol on the mesh": 8.14}, "η_in_HSE06": 0.04}, {"nucleus": "¹⁷O", "count": 2, "place_Å": "-0.86 0.86 -5.75", "from_the_nearest_atom_with_the_most_spin_Å": 4.45, "neighbours": "3 Ge at 1.87 to 1.92 Å", "spin_on_each_atom": {"HSE06": 0.003, "DD-PBE0": 0.003, "r²SCAN": 0.003, "PBEsol": 0.003, "PBEsol on the mesh": 0.003}, "spin_in_its_sphere_in_HSE06": {"p": 0.002}, "isotropic_a_MHz": {"HSE06": -3.03, "DD-PBE0": -3.02, "r²SCAN": -3.49, "PBEsol": -3.96, "PBEsol on the mesh": -4.94}, "core's_part_of_a_in_HSE06_MHz": 0.28, "axial_b_MHz": {"HSE06": -0.44, "DD-PBE0": -0.45, "r²SCAN": -0.47, "PBEsol": -0.48, "PBEsol on the mesh": -0.43}, "principal_values_in_HSE06_MHz": [-3.92, -2.6, -2.58], "axis_of_b_in_HSE06": "0.17 -0.17 0.97", "quadrupole_coupling_eQVzz/h_MHz": {"HSE06": 7.97, "DD-PBE0": 7.96, "r²SCAN": 7.8, "PBEsol": 7.77, "PBEsol on the mesh": 7.75}, "η_in_HSE06": 0.09}, {"nucleus": "¹⁷O", "count": 4, "place_Å": "-2.99 1.31 1.38", "from_the_nearest_atom_with_the_most_spin_Å": 3.42, "neighbours": "3 Ge at 1.85 to 1.95 Å", "spin_on_each_atom": {"HSE06": 0.002, "DD-PBE0": 0.002, "r²SCAN": 0.003, "PBEsol": 0.003, "PBEsol on the mesh": 0.003}, "spin_in_its_sphere_in_HSE06": {"p": 0.001}, "isotropic_a_MHz": {"DD-PBE0": -2.02, "r²SCAN": -2.9, "PBEsol": -3.31, "PBEsol on the mesh": -2.45}, "core's_part_of_a_in_HSE06_MHz": 0.2, "axial_b_MHz": {"HSE06": -0.39, "DD-PBE0": -0.39, "r²SCAN": -0.48, "PBEsol": -0.47, "PBEsol on the mesh": -0.48}, "principal_values_in_HSE06_MHz": [-2.82, -1.72, -1.61], "axis_of_b_in_HSE06": "-0.58 -0.03 0.82", "quadrupole_coupling_eQVzz/h_MHz": {"HSE06": 7.45, "DD-PBE0": 7.44, "r²SCAN": 7.26, "PBEsol": 7.22, "PBEsol on the mesh": 7.23}, "η_in_HSE06": 0.26}], "agreement_between_methods": {"about": "Each is against HSE06. The overlap is 1 − Σ|s − s′|/Σ(|s| + |s′|) over all atoms, and is 1 where their spins are the same. The counts and the mean are over the shells above that have a principal value of 5 MHz or more in HSE06, and the mean is of the changes' sizes, in the principal value whose axis lies nearest to that of HSE06's largest. DD-PBE0 has nearly HSE06's share of exact exchange in this host, so their agreement is little test.", "DD-PBE0": {"overlap_of_the_atoms'_spins": 1.0, "shells_with_the_same_sign_of_a": "5 of 5", "same_strongest_shell": true, "mean_change_in_the_largest_principal_value_percent": 0}, "r²SCAN": {"overlap_of_the_atoms'_spins": 0.98, "shells_with_the_same_sign_of_a": "5 of 5", "same_strongest_shell": true, "mean_change_in_the_largest_principal_value_percent": 7}, "PBEsol": {"overlap_of_the_atoms'_spins": 0.93, "shells_with_the_same_sign_of_a": "5 of 5", "same_strongest_shell": true, "mean_change_in_the_largest_principal_value_percent": 13}}, "host_crystal": {"space_group": "P4_2/mnm", "primitive_cell_Å": ["0.0000 0.0000 2.8701", "4.4116 0.0000 0.0000", "0.0000 4.4116 0.0000"], "supercell_matrix": [[3, 0, 2], [-3, 2, 0], [-3, 0, 2]], "nearest_image_Å": 12.3}, "run_times": ["a rough start in PBEsol or PBEsol+U, an HSE06 relaxation, and the couplings in HSE06 and then in the three other methods, and in PBEsol on a mesh, in VASP (142 atoms): 8,778 s on 16 vCPUs (AMD EPYC)."]}